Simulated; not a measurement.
{"formula": "Ce2Te5", "space_group": "Cmcm", "property": "a calculation that gave no result", "of": {"calculation": "small strains"}, "method": {"name": "small strains, for the crystal as relaxed in r²SCAN+rVV10", "program": "The DFT code for the ground state"}, "notes": ["The remaining notes are on the crystal's structure and ground state.", "r²SCAN leaves the 4f electron of trivalent Ce at the Fermi level, which can make an insulator a metal. A partly filled 4f shell has several states in r²SCAN, and a calculation can end in one that is up to 0.1 eV per atom above the lowest.", "r²SCAN+rVV10 can give a metal moments that are too large, or that the real one lacks, and can choose the wrong order."], "caution": "The crystal's structure or ground state is in some doubt; see the notes after the results.", "structure": {"cell": {"a": 4.444, "b": 44.371, "c": 4.444}, "sites": [["Ce", "4c", 0, 0.0986, 0.25], ["Ce", "4c", 0, 0.3073, 0.25], ["Te", "4c", 0, 0.1737, 0.25], ["Te", "4c", 0, 0.3806, 0.25], ["Te", "4c", 0, 0.542, 0.25], ["Te", "4c", 0, 0.75, 0.25], ["Te", "4c", 0, 0.9581, 0.25]], "relaxed_in": "r²SCAN+rVV10", "starting_structure": "a calculated one from the Materials Project"}, "ground_state": {"method": "r²SCAN+rVV10", "program": "dft", "energy_above_hull_meV_per_atom": 2, "magnetic_order": "ferromagnetic", "kind_of_order_is_decided_in_this_method": false}, "notes_on_the_results": {"notes": ["A strained cell's electrons did not reach self-consistency.", "The remaining notes are on the crystal's structure and ground state.", "The magnetic order is undecided, since the lowest states are too close to rank with confidence."]}, "run_times": {"this_calculation": ["r²SCAN+rVV10 relaxation in a fixed cell for the elastic constants, with its SCF unconverged, 6 runs (28 atoms, 112 k-points, spin-polarised): 46 min to 2.8 h each on 16 vCPUs, summing to 9.5 h.", "r²SCAN+rVV10 relaxation in a fixed cell for the elastic constants (28 atoms, 112 k-points, spin-polarised, 4 steps): 41 min on 16 vCPUs (AMD EPYC).", "Together these used 162 vCPU-hours."]}}